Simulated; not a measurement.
{"formula": "Ba2CuO4", "space_group": "I4/mmm", "property": "phonon-limited electrical resistivity", "method": {"name": "An attempt at harmonic phonons and their coupling to the electrons by linear response in r²SCAN, without spin–orbit coupling, and then at the Boltzmann equation, whose result our own script scales to the converged plasma energy", "program": "dft", "known_error": "In our tests, several metals that have been made had an imaginary phonon in PBEsol, and of the 48 that didn't, three had one in r²SCAN."}, "notes": ["The DFT code relaxed the crystal again in r²SCAN, where its volume is the same. Linear response gave its harmonic phonons and their coupling to the electrons, on a mesh that stands for a supercell 20 Å wide. The electrons' smearing of 0.4 eV, with which the phonons were calculated, can hide a weak charge-density wave. For the sums over the Fermi surface, the phonons and their coupling were interpolated onto a much denser mesh."], "caution": "Some of these results are doubtful; see the notes after them.", "values": {"resistivity_300K_microohm_cm": null}, "structure": {"cell": {"a": 4.007, "c": 12.924}, "sites": [["Ba", "4e", 0, 0, 0.3583], ["Cu", "2a", 0, 0, 0], ["O", "4c", 0, 0.5, 0], ["O", "4e", 0, 0, 0.1468]], "relaxed_in": "r²SCAN", "starting_structure": "a calculated one from the Alexandria database"}, "ground_state": {"method": "r²SCAN", "program": "dft", "energy_above_hull_meV_per_atom": 64, "magnetic_order": "none"}, "notes_on_the_results": {"notes": ["No value is given. Its phonons are real at the calculated wavevectors but come out imaginary between them, as they do in a crystal that is nearly unstable, or on a mesh that is too coarse. There were 4 runs, in which the phonons' mesh, the k-points and the Fermi surface's mesh stood for supercells of the following widths. At 11, 34 and 91 Å, some phonons came out imaginary between the calculated wavevectors, and λ was 0.66. At 13, 39 and 103 Å, some phonons came out imaginary between the calculated wavevectors, and λ was 0.41. At 16, 32 and 96 Å, some phonons came out imaginary between the calculated wavevectors, and λ was 0.70. At 20, 40 and 120 Å, some phonons came out imaginary between the calculated wavevectors, and λ was 0.41. No larger mesh was tried, by our limits on a calculation's memory and time.", "The run's numbers follow all the same. They may be far off.", "By the Boltzmann equation, phonons give a perfect crystal 102 μΩ cm at 300 K, as the inverse of its mean conductivity. It is 73.8 in the plane of a and b, and 414 along c.", "Carriers, in r²SCAN: a plasma energy of 3.08 eV, 0.33 states per eV per atom at the Fermi level, and a root mean square speed of 0.40 × 10⁶ m/s. The plasma energy is a root mean square over directions. It is 3.74 in the plane of a and b, and 0.664 along c.", "Scattering: λ = 0.41, and λ_tr = 1.00 with each collision counted by how much it turns the current. Half of λ_tr comes from phonons under 24.8 meV. The lifetime, by Drude's formula, is 5.07 fs.", "In μΩ cm, the resistivity is 1207 λ_tr over the square of the plasma energy in eV, times 0.91 for how fully 300 K excites the phonons, and times 0.88 for the rest: the current favours the states that scatter least, and the bands change within kT of the Fermi level. With only the temperature and the phonons' excitation changed, as in Ziman's formula, it rises by 0.394% per K at 300 K, and falls to 10.4 μΩ cm at 77 K, where that formula errs high. Half of the resistivity at 77 K comes from phonons under 19.7 meV.", "The mean free path, weighted by the current, is 2.91 nm. That is so short that a real crystal's resistivity would begin to saturate, below this value. A square wire 8 nm wide along a, the best of three directions at right angles, would have 80.3 μΩ cm, if its walls scatter every electron diffusely. Wires in other directions may differ: in our two tests on cubic metals, they gave up to 7% more in NiAl, and about twice as much in ReO₃.", "By Drude's formula, the resistivity is scaled from the plasma energy on the Fermi surface's mesh to the converged one. The mean free path isn't scaled, and its change with the mesh isn't given. With an eighth of the points on the mesh for the Fermi surface, the resistivity comes out 4% lower, and changes by up to 4% along single directions, and the wire's differs by 4%. The full mesh's density of states is within 3% of the converged one. These numbers are from the run at 20, 40 and 120 Å. At q = (0.5, 0, 0.5) in the reciprocal axes of the cell that is given, where a distortion would double the primitive cell, the phonons are merely interpolated, so an instability there could be missed. The usual correction of the interpolated phonons, from a finer mesh of k-points, couldn't be had, so they are interpolated plainly, which can put λ a fifth or more off.", "The remaining notes are on the crystal's structure and ground state.", "By the formula's charges, there are holes on its Cu or its anions, which r²SCAN may spread too far. So the real crystal may have moments or a gap, as most other salts with such holes do in our calculations."]}, "run_times": {"this_property": ["r²SCAN single point, 2 runs (7 atoms): 10 s (100 k-points) and 18 s (864 k-points) on 4 vCPUs (Intel Xeon).", "r²SCAN relaxation (7 atoms, 400 k-points, 2 steps): 15 s on 4 vCPUs (Intel Xeon).", "r²SCAN DFPT electron–phonon coupling with its ground state, Boltzmann resistivity and Eliashberg equations, 4 runs (7 atoms): from 23 min (675 k-points, 25-point q-mesh, 12,800-point fine k- and q-mesh) to 2.2 h (600 k-points, 75-point q-mesh, 16,200-point fine k- and q-mesh) on 60 vCPUs (Intel Xeon), summing to 3.7 h.", "Together these used 221 vCPU-hours."]}}